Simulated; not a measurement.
{"formula": "BaTi2As2", "space_group": "I4/mmm", "property": "orbital make-up of the electronic states", "method": {"name": "r²SCAN, with Löwdin's projections of the states", "program": "our DFT code", "known_error": "In our tests on 61 crystals, our DFT code and VASP agreed within 0.05 eV on a centre and 1 point on a share nine times in ten, but another choice of orbitals often changes a share by 10 to 60% of itself, and typically moves a centre by 0.1 eV, or by 0.3 for an early metal's d and 0.7 for a metal's p."}, "notes": ["Our DFT code projects the states on free atoms' orbitals, made orthogonal by Löwdin's method, and our own script averages over energy, so counts and shares are approximate.", "A shell's centre is the mean energy of the middle 80% of its filled states, over all its element's atoms, and its marks are the means around their 10% and 90% points. Its count includes its share of the bonds, so a formally empty shell has one too.", "Energies are from the Fermi level, and states are counted down to −17 eV. A shell may have gaps between its marks, so its centre is a mean and needn't be a level. Weight in a distant band can pull a mark far out, and the centre too.", "Densities of states are of both spins, and are converged to about 5%, except beside narrow peaks and in dips. Those at the Fermi level are averaged over about 0.1 eV, so beside a steep edge they take in its tail.", "The rest of the states lies in shells that aren't named, such as most elements' outer s, or in no orbital, as between the atoms. Most metals' empty p shells aren't projected on, so their neighbours' counts and shares take in part of that weight.", "The empty d shell of Ba is projected on for the shares, and not for the counts.", "The d shell of Ba is wide enough to take in part of the neighbours' states, so its weight at the Fermi level can be too high.", "These states are calculated without spin–orbit coupling, which would split Ba 5p."], "caution": "The crystal's structure or ground state is in some doubt; see the notes after the results.", "values": {"filled_shells": {"Ba 5p": {"electrons_per_atom": 6.0, "centre_eV": -14.07, "lower_mark_eV": -14.4, "upper_mark_eV": -13.5}, "Ti 3d": {"electrons_per_atom": 3.0, "centre_eV": -1.55, "lower_mark_eV": -4.7, "upper_mark_eV": -0.2}, "As 4s": {"electrons_per_atom": 1.7, "centre_eV": -11.11, "lower_mark_eV": -11.7, "upper_mark_eV": -9.7}, "As 4p": {"electrons_per_atom": 4.3, "centre_eV": -3.14, "lower_mark_eV": -4.3, "upper_mark_eV": -2.1}}, "states_at_the_fermi_level_per_eV_per_atom": 0.8, "mean_states_per_eV_per_atom_in_ranges_from_the_fermi_level": {"−1.5 to 0 eV": 0.53, "−0.3 to 0 eV": 0.95, "0 to 0.3 eV": 0.73, "0 to 1.5 eV": 0.73}, "shares_at_the_fermi_level_percent": {"Ti 3d": 79, "Ba 5d": 10, "As 4p": 5, "the rest": 5}, "states_at_the_fermi_level_per_eV_per_atom_of_its_element": {"Ba 5d": 0.39, "Ti 3d": 1.59, "As 4s": 0.009, "As 4p": 0.11}}, "structure": {"cell": {"a": 4.146, "c": 13.749}, "sites": [["Ba", "2a", 0, 0, 0], ["Ti", "4d", 0, 0.5, 0.25], ["As", "4e", 0, 0, 0.3611]], "relaxed_in": "r²SCAN", "starting_structure": "a calculated one from the Alexandria database"}, "ground_state": {"method": "r²SCAN", "program": "our DFT code", "energy_above_hull_meV_per_atom": 80, "magnetic_order": "antiferromagnetic", "kind_of_order_is_decided_in_this_method": false}, "notes_on_the_results": {"notes": ["Within 1.5 eV of the Fermi level the density of states, per eV and atom and averaged over about 0.1 eV, is highest (1.23) at the upper end of that range. Unaveraged, it is under 0.002, as in a gap or a very light band, from about −1.62 to −1.17 eV.", "The remaining notes are on the crystal's structure and ground state.", "The magnetic order is undecided, since the lowest states are too close to rank with confidence. Only some starts reach its moments, and DFT often gives such a metal moments that the real one lacks, so this one's may not be real."]}, "run_times": {"this_property": ["Our DFT code, r²SCAN single point with density of states, 4 runs (10 atoms, 1,584-point k-mesh for the density of states, spin-polarised): from 75 s (294 k-points) to 3.2 min (900 k-points) on 16 vCPUs (AMD EPYC), summing to 8.8 min.", "Of these, the runs added for the analysis of the shells (methods run: r²SCAN) used 75 vCPU-minutes.", "Of these, the runs added for the analysis of the Fermi level (methods run: r²SCAN) used 66 vCPU-minutes.", "A calculation may also rest on runs that weren't added for it."]}}